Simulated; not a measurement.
{"formula": "BaCa(BO3)F", "space_group": "Cm", "property": "relaxed structure and formation energy", "method": {"name": "r²SCAN", "program": "dft", "known_error": "On oxides and halides in our tests, it missed measured formation enthalpies by 0.07 eV per atom and volumes by 1% on average. Its competing phases and elements may have used one too. Put on one zero, their energies agreed within 0.13 meV per atom in nine of ten, but about one magnetic run in fifty ended in another state."}, "notes": ["The hull is built from a list of measured and predicted phases of these elements, in the same method. Most of those were relaxed by a learned potential and then loosely by DFT, which in a few left the potential's cell as it was.", "A label such as Ba1 counts that element's sites, in the structure's order.", "The gap in r²SCAN is typically 20 to 30% too narrow, by our tests."], "values": {"formation_energy_eV_per_atom": -3.344, "energy_above_hull_meV_per_atom": 7, "cohesive_energy_eV_per_atom": 6.16, "band_gap_eV": 4.53, "gap_is_direct": false, "least_direct_gap_eV": 4.6, "density_g_per_cm3": 4.13, "volume_Å3_per_atom": 14.65, "magnetic_order": "none", "dimensions_of_bonding": 3, "is_polar": true, "nearest_neighbours_Å": {"B–O": 1.38, "Ca–F": 2.2, "Ba–O": 2.68, "Ba–F": 2.72}, "neighbours": {"Ba1": "3 F (1 at 2.72 and 2 at 3.20 Å) and 6 O (2 at 2.76, 2 at 2.85 and 2 at 3.00 Å) [2 more O at 3.64 Å]", "Ba2": "7 O (6 at 2.68 to 2.89 and 1 at 3.29 Å) and 3 F (1 at 2.90, 1 at 2.94 and 1 at 3.37 Å)", "Ca1 and Ca2": "2 F at 2.20 to 2.22 Å and 5 O at 2.28 to 2.48 Å", "B1 and B2": "3 O at 1.38 to 1.39 Å", "O1": "1 B at 1.38 Å, 1 Ca at 2.36 Å and 2 Ba at 2.68 Å", "O2, O3 and O5": "1 B at 1.38 to 1.39 Å, 2 Ca at 2.35 to 2.48 Å and 2 Ba at 2.76 to 3.00 Å", "O4": "1 B at 1.38 Å, 1 Ca at 2.28 Å and 3 Ba (1 at 2.78, 1 at 2.85 and 1 at 3.29 Å)", "F1": "2 Ca at 2.22 Å (169° apart) and 3 Ba (1 at 2.72 and 2 at 3.37 Å)", "F2": "2 Ca at 2.20 and 2.22 Å (176° apart) and 3 Ba (1 at 2.90, 1 at 2.94 and 1 at 3.20 Å)"}, "shortest_distances_of_other_pairs_Å": {"Ca–B": 2.77, "Ba–B": 3.29, "Ba–Ca": 3.62}, "lowest_mixture_of_other_formulas": [{"formula": "Ca3(BO3)2", "space_group": "R-3c", "share_of_atoms": 0.393, "formation_energy_eV_per_atom": -3.146, "structure_is_from": "the Materials Project"}, {"formula": "Ba2Ca(BO3)2", "space_group": "C2/m", "share_of_atoms": 0.393, "formation_energy_eV_per_atom": -3.101, "structure_is_from": "the Materials Project"}, {"formula": "BaF2", "space_group": "Fm-3m", "share_of_atoms": 0.214, "formation_energy_eV_per_atom": -4.183, "structure_is_from": "the Materials Project"}], "energy_above_that_mixture_meV_per_atom": 7}, "structure": {"cell": {"a": 8.764, "b": 15.894, "c": 4.416, "beta": 90.69}, "sites": [["Ba", "2a", 0, 0, 0], ["Ba", "4b", 0.0787, 0.3494, 0.9376], ["Ca", "2a", 0.3355, 0, 0.4914], ["Ca", "4b", 0.4087, 0.3056, 0.4378], ["B", "2a", 0.7095, 0, 0.4639], ["B", "4b", 0.2193, 0.1629, 0.4528], ["O", "2a", 0.5913, 0, 0.6677], ["O", "4b", 0.1203, 0.0951, 0.4674], ["O", "4b", 0.1611, 0.244, 0.4467], ["O", "4b", 0.2697, 0.4252, 0.3629], ["O", "4b", 0.3756, 0.1508, 0.4449], ["F", "2a", 0.3105, 0, 0.9903], ["F", "4b", 0.4001, 0.3069, 0.9363]], "relaxed_in": "r²SCAN", "before_relaxation": {"source": "a calculated one from the Materials Project", "space_group": "P1", "cell": {"a": 4.489, "b": 8.902, "c": 9.12, "alpha": 61.13, "beta": 89.86, "gamma": 89.26}, "sites": [["Ba", "1a", 0, 0, 0], ["Ba", "1a", 0.0079, 0.3062, 0.4041], ["Ba", "1a", 0.0651, 0.7253, 0.6963], ["Ca", "1a", 0.5005, 0.0154, 0.3117], ["Ca", "1a", 0.502, 0.6252, 0.0877], ["Ca", "1a", 0.5502, 0.3909, 0.7001], ["B", "1a", 0.5006, 0.0153, 0.7], ["B", "1a", 0.5193, 0.3447, 0.0278], ["B", "1a", 0.5224, 0.6741, 0.3724], ["O", "1a", 0.3937, 0.0299, 0.5509], ["O", "1a", 0.405, 0.8793, 0.8499], ["O", "1a", 0.506, 0.2019, 0.0031], ["O", "1a", 0.5122, 0.5075, 0.3958], ["O", "1a", 0.5193, 0.8128, 0.2106], ["O", "1a", 0.5227, 0.3225, 0.19], ["O", "1a", 0.5283, 0.5099, 0.8905], ["O", "1a", 0.5342, 0.7027, 0.5103], ["O", "1a", 0.6982, 0.1344, 0.6994], ["F", "1a", 0, 0.6294, 0.0882], ["F", "1a", 0.0525, 0.4039, 0.6888], ["F", "1a", 0.9992, 0.0113, 0.3124]]}}, "notes_on_the_results": {"notes": ["DFT reaches this structure both by itself and after a learned potential has taken the relaxation's first steps. No distortion of lower symmetry was looked for, except any that an order of spins or orbitals brings, so the crystal may be unstable against one.", "The crystal's relaxation began in space group P1 with 21 atoms in the primitive cell, and ended within 0.03 Å of the higher symmetry of space group Cm.", "Through its 6 O and 3 F, Ba1 shares faces with 4 Ca, edges with 4 Ba, 2 Ca and 1 B, and corners with 6 Ba and 4 B. Through its 7 O and 3 F, Ba2 shares faces with 2 Ba and 5 Ca, edges with 2 Ba, 1 Ca and 1 B, and corners with 5 Ba and 5 B. Through its 5 O and 2 F, Ca1 shares faces with 4 Ba, edges with 2 Ba and 2 B, and corners with 6 Ca and 1 B. Through its 5 O and 2 F, Ca2 shares faces with 5 Ba, edges with 1 Ba and 2 B, and corners with 6 Ca and 1 B. Through its 3 O, B1 shares edges with 3 Ba, and corners with 2 Ba and 3 Ca. Through its 3 O, B2 shares edges with 3 Ca, and corners with 6 Ba.", "The formation energy is relative to bcc Ba, fcc Ca, α-rhombohedral B, O₂ molecules and F₂ molecules.", "No other structure of this formula was found to lie lower.", "No moments survive from a start with parallel spins.", "The band gap is indirect, from the zone-boundary point k = (0, 0, 0.5) to Γ. The least direct gap lies at Γ. Here k is in the reciprocal axes of the conventional cell."]}, "run_times": {"relaxation_and_ground_state": ["The learned potential PET-MAD, first guess at the structure, which DFT may not use (21 atoms): 17 s on 4 vCPUs (AMD EPYC).", "r²SCAN single point, 2 runs (21 atoms, 36 k-points, spin-polarised): 28 to 49 s each on 4 vCPUs.", "r²SCAN relaxation, 2 runs (21 atoms): 22 s (30 k-points, 5 steps) and 44 s (36 k-points, 7 steps) on 4 vCPUs.", "r²SCAN relaxation (21 atoms, 144 k-points, 2 steps): 50 s on 16 vCPUs (Intel Xeon).", "r²SCAN single point with band energies (21 atoms, 36 k-points, bands at 133 k-points): 37 s on 16 vCPUs (Intel Xeon).", "r²SCAN single point with band energies (21 atoms, 36 k-points, bands at 14 k-points): 16 s on 4 vCPUs (AMD EPYC 9R45).", "Together these used 35 vCPU-minutes."]}}